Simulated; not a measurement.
{"formula": "Ba3W2O9", "space_group": "R-3c", "property": "spin–orbit splittings at the band edges", "method": {"name": "r²SCAN with spin–orbit coupling", "program": "dft", "known_error": "In our tests on 11 semiconductors with no atom heavier than tellurium, r²SCAN's split-off energies were typically 5% under the measured ones (in Carrier and Wei, arXiv:cond-mat/0403409), while its gaps are usually too narrow, and its spin splittings have had only one test against measurement (Sakano et al., arXiv:1205.3005)."}, "notes": ["The bands, and so the gap, were made self-consistent with spin–orbit coupling, with no atom moved.", "The crystal has an inversion, which with time reversal keeps every level twofold, so no band's spins are split.", "Coordinates of k are in the reciprocal axes of the conventional cell.", "The remaining notes are on the crystal's structure and ground state.", "In a wide-gap oxide of Ti, V, Nb, Ta, Mo or W, the gap in r²SCAN is typically 0 to 15% below the measured edge of absorption, by our tests."], "values": {"r²SCAN_gap_without_the_coupling_eV": 3.93, "r²SCAN_gap_with_the_coupling_eV": 3.88, "valence_top_at": "Γ", "conduction_bottom_at": "near k = (0.26, 0.26, 0)", "valence_spin_splitting_meV": 0, "valence_spin_splitting_coefficient_α_eV_Å": 0, "conduction_spin_splitting_meV": 0, "conduction_spin_splitting_coefficient_α_eV_Å": 0}, "structure": {"cell": {"a": 10.159, "c": 13.996}, "sites": [["Ba", "18e", 0.3291, 0, 0.25], ["W", "12c", 0, 0, 0.145], ["O", "18e", 0.8549, 0, 0.25], ["O", "36f", -0.0014, 0.1604, 0.0896]], "relaxed_in": "r²SCAN", "starting_structure": "a measured one from the Crystallography Open Database"}, "ground_state": {"method": "r²SCAN", "program": "dft", "energy_above_hull_meV_per_atom": 0, "magnetic_order": "none"}, "notes_on_the_results": {"notes": ["Without the coupling, neither edge is a threefold level that lies clear of the other bands, so no split-off energy is given."]}, "run_times": {"this_property": ["r²SCAN+SOC single point with band energies (28 atoms, 3×3×3 k-mesh, with a search for the band edges): 10 min on 16 vCPUs (AMD EPYC)."]}}